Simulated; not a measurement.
{"formula": "NaCdAlCl6", "space_group": "P312", "property": "band gap", "method": {"name": "HSE06, without phonons or spin–orbit coupling, but for the values that name the coupling", "program": "dft"}, "values": {"band_gap_eV": 5.65, "gap_type": "indirect", "valence_top_at": "A", "conduction_bottom_at": "Γ", "least_direct_gap_eV": 5.74, "least_direct_gap_at": "Γ", "band_gap_with_spin_orbit_eV": 5.62}, "structure": {"cell": {"a": 6.39, "c": 5.958}, "sites": [["Na", "1a", 0, 0, 0], ["Cd", "1d", "1/3", "2/3", 0.5], ["Al", "1f", "2/3", "1/3", 0.5], ["Cl", "6l", 0.374, 0.0328, 0.7296]], "relaxed_in": "r²SCAN+rVV10", "starting_structure": "a calculated one from the Alexandria database"}, "ground_state": {"method": "r²SCAN+rVV10", "program": "dft", "energy_above_hull_meV_per_atom": 31, "band_gap_eV": 4.88, "magnetic_order": "none"}, "notes_on_the_results": {"notes": ["The gap with spin–orbit coupling is HSE06's, less the 0.03 eV that the coupling takes from the gap in r²SCAN on this structure."], "on_the_method": {"known_error": "In our tests on ten ionic halides to which it gave 4 to 6 eV, HSE06 was 1.1 to 2.6 eV narrower than the measured band gap."}}, "run_times": {"this_property": ["HSE06 single point with band energies (9 atoms, 36 k-points, bands at 4 k-points): 16 s on 16 vCPUs (Intel Xeon).", "r²SCAN single point, 2 runs (9 atoms): 6 s (4×4×4 k-mesh) and 13 s (252 k-points) on 4 vCPUs (Intel Xeon).", "r²SCAN single point with band energies, 2 runs (9 atoms, 4×4×4 k-mesh): 8 s (bands at 40 k-points) and 19 s (bands at 63 k-points) on 4 vCPUs.", "r²SCAN+SOC single point with band energies (9 atoms, 4×4×4 k-mesh, with a search for the band edges over many further k-points): 13 s on 16 vCPUs (Intel Xeon).", "Together these used 11 vCPU-minutes.", "Of these, the runs added for a study of the band edges with spin–orbit coupling (methods run: r²SCAN, r²SCAN+SOC) used 6.5 vCPU-minutes.", "A calculation may also rest on runs that weren't added for it."]}}